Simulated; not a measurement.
{"material": "amorphous SiO₂/largely crystalline HfO₂ with an oxide layer of 50% La and 50% W, at 10.9×10¹⁴ cations/cm²", "family": "thinner and thicker dipole layers between amorphous silica and largely crystalline hafnia", "design": {"dopant": "W", "codopant": "La", "share": 50, "cations": 12}, "added_cations_1e14_per_cm2": {"La": 5.44, "W": 5.44}, "method": "Learned potentials made this structure. NEP89 quenched the two films, and PET-MAD relaxed them, and then, with every mass set to 25 u, melted the middle of the stack at 5000 K, held it at 3200 K for 4.5 ps, cooled it to 1400 K in 9 ps and then to 100 K, and relaxed it. r²SCAN at 500 eV (PAW, Γ point, dipole correction) then relaxed it for up to 12 steps, towards 0.12 eV/Å. Atoms tagged 0 stayed where the potentials put them, and those tagged 2 moved as one body. The undoped stacks' and crystalline oxides' values were calculated beforehand in the DFT code, with the same PAW files. A threshold shift is the vacuum step of a blank, which is the same stack with a layer of HfO₂, less this stack's. The blank's layer has as many cations as this one. What HSE06 adds to the blank is taken from a blank with eight. No cell was tested for whether bonds still join the silica to the hafnia.", "check_against_measurements": "At this dose the method failed its check. With La, Al and Y, mean shifts from the blank were 0.37 V off, where predicting no shift gives 0.29, though the three came out in the measured order. From the stack with no layer, which wasn't the check's zero, they were 0.20 V off. The measured values were interpolated or scaled from other doses, and the other elements and quantities are unchecked at this one. Measured with La alone, in other stacks: −55 mV for each 10¹⁴/cm² (Suarez-Segovia et al., IEEE Electron Device Letters), and −0.35 V from a cap of unknown dose (Sato et al., VLSI Symposium 2008). No measured shift was compared for W.", "limits": "There is no silicon channel, gate metal or fixed charge, and the layer was put at the interface by hand. The potentials have no explicit long-range electrostatics. PET-MAD's energies favour large dipoles more than r²SCAN's do, so it probably exaggerates differences between layers. The slab's free faces can set its gap. The melt's height is fixed by an assumed volume for each oxide, which the added thickness mostly repeats.", "note": "This is one small glass. Its step scatters from glass to glass by 0.6 to 1.2 V, depending on the layer, so only the mean of many is a prediction. A state's shares are as the DFT code divides it among the atoms, and another division would give other shares.", "zero_of_the_shifts": "The blank only adds HfO₂ to HfO₂, which should shift nothing, yet its vacuum step lies 0.41 ± 0.05 V from that of the stack with no layer, for an unknown cause. So the zero of these shifts is unsure by about that much, and those from the blank were mostly more negative than the measured ones.", "threshold_shift_of_all_cells_V": {"mean": -0.725, "standard_error": 0.071, "cells": 125, "mean_from_the_stack_with_no_layer": -0.318}, "r2SCAN": {"vacuum_step_hafnia_less_silica_eV": -1.77, "slab_gap_eV": 3.072, "highest_filled_state_shares": {"Si": 0.03, "O": 0.94, "Hf": 0.0, "La": 0.02, "W": 0.0}, "lowest_empty_state_shares": {"Si": 0.0, "O": 0.39, "Hf": 0.05, "La": 0.03, "W": 0.53}, "threshold_shift_V": 0.083, "largest_force_left_eV_per_angstrom": 0.07, "dopants": {"La": {"effective_coordination_number": 5.71, "oxygen_bond_angstrom": 2.435, "share_of_its_oxygens_on_Si": 0.15, "share_of_its_oxygens_on_Hf": 0.45}, "W": {"effective_coordination_number": 4.45, "oxygen_bond_angstrom": 1.826, "share_of_its_oxygens_on_Si": 0.0, "share_of_its_oxygens_on_Hf": 0.48}}, "Si_O_Si_bridges": 46, "oxygens_on_one_Si": 4, "O_O_bonds": 0}, "structure_from_the_learned_potentials": {"cell_angstrom": [10.5, 10.5, 32.0], "elements": "Si O Si O O O O O O Si O O O O Si Si O Si O Si O O O O Si O Si Si O O Si O O Si Si Si O O O Si O Si O O O Si Si Si Si O O O O O O O O O O O Si Si O O Si O O Si O O O O Hf O O O O O O O O O O O Hf Hf Hf O Hf O O O O O Hf Hf O O Hf O Hf O O O Hf O O O O Hf Hf O O Hf O O O O Hf Hf O O Hf Hf O O Hf O O Hf O O O Hf Hf O O O Hf O Hf O Hf O La O O W La La O O O O O O O O O W O O W La O O O W O O O O La O W O O O O O W La O", "tags": "111010101100101011100001100001100000100110101101111001101110001000011100111121222112111212221112212122221211222122212111211211122111122112212222111111111111111111111111111111111111111", "positions_angstrom": [[4.895, 9.672, 11.546], [10.275, 1.194, 10.426], [2.375, 8.651, 11.674], [9.895, 1.526, 6.263], [8.76, 2.629, 12.212], [2.95, 8.216, 5.541], [3.86, 8.699, 12.374], [3.954, 6.67, 8.966], [6.354, 3.363, 13.102], [9.722, 1.35, 11.961], [7.539, 0.433, 5.495], [5.524, 9.154, 5.466], [1.537, 7.261, 11.799], [8.316, 4.594, 7.907], [7.775, 9.525, 11.579], [4.426, 3.384, 8.789], [8.46, 2.041, 16.044], [7.204, 4.606, 9.1], [2.112, 2.221, 10.531], [0.412, 2.685, 6.806], [1.203, 8.597, 7.452], [1.874, 0.763, 8.43], [1.94, 2.366, 6.39], [7.391, 6.086, 9.821], [8.228, 6.379, 11.188], [10.326, 4.081, 6.241], [7.068, 9.426, 5.936], [8.041, 10.284, 8.536], [0.317, 2.795, 8.435], [5.219, 8.846, 10.163], [1.278, 0.234, 13.692], [9.375, 7.399, 7.486], [2.1, 6.208, 7.035], [9.219, 7.242, 5.869], [4.06, 9.236, 6.196], [2.875, 1.327, 7.24], [1.497, 9.807, 12.334], [3.12, 4.274, 8.46], [8.546, 5.795, 5.544], [7.488, 3.624, 12.0], [6.335, 9.813, 12.268], [1.636, 7.568, 6.262], [8.059, 7.922, 11.681], [5.764, 4.244, 8.436], [7.365, 3.588, 10.366], [3.557, 2.146, 11.285], [8.265, 1.59, 6.372], [4.033, 8.294, 9.205], [0.587, 6.79, 10.568], [4.569, 2.988, 10.333], [7.709, 10.076, 10.07], [0.289, 7.352, 5.336], [3.415, 0.221, 6.197], [9.795, 5.987, 11.077], [2.696, 8.771, 10.048], [9.588, 9.929, 8.2], [7.71, 5.297, 12.32], [4.186, 0.611, 11.34], [8.862, 10.462, 12.352], [7.849, 1.303, 7.95], [10.303, 8.498, 8.25], [2.657, 5.803, 8.51], [1.435, 5.891, 9.553], [7.112, 9.356, 7.568], [8.732, 4.411, 6.363], [4.313, 8.902, 7.747], [8.168, 8.371, 5.335], [1.004, 1.723, 9.472], [0.398, 1.477, 13.049], [10.479, 8.09, 9.797], [4.19, 2.051, 7.886], [7.878, 3.098, 5.87], [6.148, 5.972, 19.107], [2.792, 3.649, 21.182], [0.878, 5.703, 22.984], [5.777, 7.342, 20.534], [0.834, 4.118, 26.664], [8.938, 10.477, 17.924], [4.336, 4.118, 26.664], [0.835, 9.367, 26.665], [9.587, 1.709, 24.655], [0.607, 0.476, 23.045], [4.258, 0.472, 23.038], [7.835, 9.366, 26.664], [9.76, 9.778, 22.136], [2.9, 2.108, 22.592], [4.027, 9.84, 21.219], [4.337, 9.366, 26.664], [2.298, 7.4, 22.454], [6.086, 9.684, 24.845], [6.084, 1.711, 24.655], [9.587, 9.683, 24.844], [8.12, 0.45, 22.996], [9.786, 5.825, 17.996], [6.085, 4.44, 21.98], [2.585, 8.216, 26.235], [4.332, 6.926, 26.602], [3.964, 5.263, 15.347], [9.586, 2.967, 26.237], [6.09, 9.563, 21.805], [4.336, 5.551, 25.134], [7.838, 4.117, 26.665], [7.838, 6.925, 26.605], [4.337, 1.677, 26.612], [9.479, 2.362, 22.656], [2.585, 4.436, 24.846], [0.392, 8.151, 22.58], [3.736, 9.042, 16.336], [9.586, 4.431, 24.842], [6.086, 2.966, 26.238], [9.586, 8.216, 26.236], [5.55, 0.999, 20.541], [0.836, 6.925, 26.609], [4.337, 0.304, 25.139], [2.58, 6.962, 24.651], [3.873, 9.868, 19.015], [0.836, 1.676, 26.61], [7.46, 2.879, 22.378], [6.05, 7.621, 22.534], [9.142, 4.617, 19.569], [2.588, 1.714, 24.657], [7.552, 4.547, 18.13], [9.4, 6.537, 22.427], [2.586, 2.968, 26.239], [9.069, 2.68, 18.669], [9.936, 9.496, 20.122], [10.134, 0.934, 19.098], [6.087, 4.434, 24.847], [6.087, 6.96, 24.653], [6.192, 1.193, 22.427], [7.589, 5.768, 23.042], [10.084, 6.301, 20.56], [2.856, 1.008, 20.982], [7.837, 0.301, 25.137], [0.835, 5.553, 25.135], [9.604, 1.287, 21.016], [8.257, 8.194, 22.164], [7.836, 1.675, 26.607], [0.837, 0.304, 25.138], [2.384, 8.671, 20.873], [7.838, 5.551, 25.135], [9.589, 6.959, 24.653], [6.086, 8.216, 26.235], [2.587, 9.688, 24.848], [0.934, 7.563, 19.152], [8.916, 7.937, 16.212], [7.798, 7.272, 18.756], [1.194, 4.517, 21.34], [4.135, 2.435, 19.346], [6.296, 5.382, 14.543], [4.826, 2.862, 22.47], [3.018, 3.739, 17.553], [5.753, 0.214, 14.867], [8.42, 5.31, 15.537], [4.107, 8.318, 22.706], [1.419, 9.138, 17.477], [6.452, 1.674, 18.128], [0.302, 10.02, 14.76], [6.504, 9.288, 17.1], [2.779, 10.307, 17.673], [9.668, 4.208, 21.694], [5.271, 4.335, 20.071], [8.366, 6.439, 16.939], [7.318, 9.345, 19.46], [4.808, 5.767, 22.847], [6.483, 6.398, 16.869], [2.182, 6.087, 20.905], [3.248, 5.398, 16.996], [5.915, 7.884, 14.628], [3.477, 2.814, 12.711], [1.016, 3.061, 22.689], [2.643, 0.684, 14.369], [8.826, 10.224, 15.563], [1.742, 6.278, 17.077], [7.433, 2.824, 17.254], [1.596, 1.008, 18.502], [0.689, 4.008, 19.694], [3.705, 1.158, 16.904], [6.144, 3.481, 16.15], [4.254, 6.221, 18.233], [5.416, 9.19, 15.708], [4.269, 2.202, 14.652], [7.5, 5.21, 20.579]]}, "structure_after_r2SCAN": {"cell_angstrom": [10.5, 10.5, 32.0], "elements": "Si O Si O O O O O O Si O O O O Si Si O Si O Si O O O O Si O Si Si O O Si O O Si Si Si O O O Si O Si O O O Si Si Si Si O O O O O O O O O O O Si Si O O Si O O Si O O O O Hf O O O O O O O O O O O Hf Hf Hf O Hf O O O O O Hf Hf O O Hf O Hf O O O Hf O O O O Hf Hf O O Hf O O O O Hf Hf O O Hf Hf O O Hf O O Hf O O O Hf Hf O O O Hf O Hf O Hf O La O O W La La O O O O O O O O O W O O W La O O O W O O O O La O W O O O O O W La O", "tags": "111010101100101011100001100001100000100110101101111001101110001000011100111121222112111212221112212122221211222122212111211211122111122112212222111111111111111111111111111111111111111", "positions_angstrom": [[4.911, 9.645, 11.52], [10.329, 1.127, 10.431], [2.394, 8.616, 11.626], [9.895, 1.526, 6.263], [8.855, 2.574, 12.148], [2.95, 8.216, 5.541], [3.869, 8.677, 12.343], [3.954, 6.67, 8.966], [6.415, 3.163, 12.979], [9.774, 1.263, 11.966], [7.539, 0.433, 5.495], [5.524, 9.154, 5.466], [1.556, 7.233, 11.775], [8.316, 4.594, 7.907], [7.784, 9.475, 11.556], [4.426, 3.384, 8.789], [8.624, 1.521, 15.891], [7.209, 4.578, 9.086], [2.132, 2.22, 10.532], [0.412, 2.685, 6.806], [1.203, 8.597, 7.452], [1.874, 0.763, 8.43], [1.94, 2.366, 6.39], [7.375, 6.043, 9.831], [8.232, 6.319, 11.183], [10.326, 4.081, 6.241], [7.068, 9.426, 5.936], [8.041, 10.284, 8.536], [0.317, 2.795, 8.435], [5.241, 8.816, 10.146], [1.307, 0.102, 13.646], [9.375, 7.399, 7.486], [2.1, 6.208, 7.035], [9.219, 7.242, 5.869], [4.06, 9.236, 6.196], [2.875, 1.327, 7.24], [1.51, 9.794, 12.223], [3.12, 4.274, 8.46], [8.546, 5.795, 5.544], [7.555, 3.51, 11.915], [6.349, 9.763, 12.251], [1.636, 7.568, 6.262], [8.062, 7.868, 11.662], [5.764, 4.244, 8.436], [7.419, 3.508, 10.292], [3.576, 2.124, 11.288], [8.265, 1.59, 6.372], [4.049, 8.283, 9.192], [0.585, 6.77, 10.558], [4.573, 2.989, 10.335], [7.703, 10.067, 10.065], [0.289, 7.352, 5.336], [3.415, 0.221, 6.197], [9.803, 5.954, 11.071], [2.709, 8.758, 10.012], [9.588, 9.929, 8.2], [7.737, 5.184, 12.274], [4.221, 0.589, 11.31], [8.895, 10.378, 12.334], [7.849, 1.303, 7.95], [10.303, 8.498, 8.25], [2.657, 5.803, 8.51], [1.428, 5.875, 9.54], [7.112, 9.356, 7.568], [8.732, 4.411, 6.363], [4.313, 8.902, 7.747], [8.168, 8.371, 5.335], [1.018, 1.722, 9.475], [0.413, 1.37, 13.093], [10.479, 8.076, 9.795], [4.19, 2.051, 7.886], [7.878, 3.098, 5.87], [6.366, 5.408, 18.958], [2.998, 3.013, 21.02], [1.088, 5.052, 22.83], [5.974, 6.734, 20.4], [1.048, 3.451, 26.497], [9.06, 9.932, 17.802], [4.55, 3.451, 26.497], [1.049, 8.7, 26.498], [9.801, 1.042, 24.488], [0.813, -0.177, 22.884], [4.468, -0.163, 22.876], [8.049, 8.699, 26.497], [9.97, 9.128, 21.977], [3.106, 1.476, 22.427], [4.23, 9.208, 21.055], [4.551, 8.699, 26.498], [2.518, 6.747, 22.296], [6.3, 9.017, 24.678], [6.298, 1.044, 24.488], [9.801, 9.016, 24.677], [8.335, -0.199, 22.832], [10.004, 5.25, 17.858], [6.315, 3.803, 21.803], [2.799, 7.549, 26.068], [4.546, 6.259, 26.435], [4.123, 4.805, 15.241], [9.8, 2.3, 26.07], [6.304, 8.936, 21.676], [4.55, 4.884, 24.967], [8.052, 3.45, 26.498], [8.052, 6.258, 26.438], [4.551, 1.01, 26.445], [9.698, 1.724, 22.493], [2.799, 3.768, 24.679], [0.594, 7.497, 22.407], [3.768, 8.572, 16.119], [9.801, 3.764, 24.675], [6.3, 2.299, 26.071], [9.801, 7.548, 26.069], [5.75, 0.316, 20.36], [1.05, 6.258, 26.442], [4.551, -0.363, 24.972], [2.794, 6.295, 24.484], [3.968, 9.262, 18.85], [1.051, 1.009, 26.444], [7.67, 2.23, 22.198], [6.262, 6.999, 22.389], [9.356, 4.002, 19.4], [2.802, 1.047, 24.49], [7.782, 4.02, 17.961], [9.602, 5.882, 22.255], [2.8, 2.301, 26.072], [9.226, 2.085, 18.527], [10.126, 8.888, 19.96], [10.32, 0.353, 18.939], [6.301, 3.767, 24.68], [6.301, 6.292, 24.486], [6.404, 0.547, 22.256], [7.806, 5.098, 22.895], [10.38, 5.612, 20.425], [3.051, 0.365, 20.841], [8.051, -0.366, 24.97], [1.049, 4.886, 24.968], [9.816, 0.671, 20.853], [8.468, 7.544, 22.013], [8.05, 1.008, 26.44], [1.051, -0.363, 24.971], [2.584, 8.046, 20.749], [8.052, 4.884, 24.968], [9.803, 6.292, 24.486], [6.3, 7.549, 26.068], [2.801, 9.02, 24.681], [1.117, 7.02, 19.019], [9.171, 7.431, 16.142], [8.021, 6.698, 18.639], [1.398, 3.89, 21.166], [4.331, 1.831, 19.202], [6.42, 5.047, 14.477], [5.049, 2.215, 22.259], [3.259, 3.27, 17.452], [5.871, -0.144, 14.855], [8.632, 4.848, 15.362], [4.321, 7.673, 22.559], [1.476, 8.69, 17.385], [6.59, 1.168, 17.963], [0.386, 9.762, 14.661], [6.545, 8.762, 17.016], [2.908, 9.791, 17.516], [9.875, 3.565, 21.538], [5.52, 3.74, 19.88], [8.604, 5.906, 16.807], [7.507, 8.774, 19.321], [5.028, 5.102, 22.692], [6.709, 5.897, 16.74], [2.427, 5.438, 20.755], [3.442, 4.935, 16.904], [6.063, 7.538, 14.485], [3.52, 2.719, 12.746], [1.224, 2.429, 22.529], [2.683, 0.493, 14.331], [8.904, 9.7, 15.453], [1.93, 5.807, 16.989], [7.596, 2.302, 17.1], [1.783, 0.541, 18.378], [0.893, 3.342, 19.533], [3.895, 0.659, 16.838], [6.323, 3.015, 16.016], [4.477, 5.771, 18.104], [5.494, 8.794, 15.594], [4.37, 1.915, 14.618], [7.745, 4.639, 20.432]]}, "run_times": ["melt and quench of 2 cells with the learned potential PET-MAD, 64 runs (183 atoms): 2,870 to 6,989 s each on 4 vCPUs (AMD EPYC, Intel Xeon).", "r²SCAN relaxation, 127 runs (183 atoms): 169 to 1,057 s each on 16 vCPUs (AMD EPYC, Intel Xeon).", "HSE06 single point, 3 runs (183 atoms): 567 to 1,254 s each on 16 vCPUs (AMD EPYC, Intel Xeon)."]}